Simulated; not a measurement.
{"material": "amorphous C₇₄H₂₆ at 2.630 g/cm³", "family": "covalent amorphous films", "design": {"base": "C", "second": "H", "second_percent": 26, "third": null, "third_percent": 0, "fourth": null, "fourth_percent": 0, "packing": 91}, "nominal_atomic_percent": {"C": 74.0, "H": 26.0}, "method": "One cell of this glass, which learned potentials quenched from the melt and DFT then relaxed. One cell's values scatter about the glass's. Springs hindered gas molecules from forming while it was hot, and where there is Si they also hinder any O from bonding to C or H. The density is an input. So fast a quench leaves far more dangling bonds than a real film has, and the composition may really crystallise or unmix. VASP then calculated the cells in r²SCAN+rVV10 at one k-point, without spin. A cell counts as relaxed if no force is over 0.15 eV/Å. A learned potential proposes how the ions follow a strain or a field, and directions in which it slides are pinned. That can leave one cell's modulus a fifth too high. The moduli are Voigt's averages, an upper bound. Neighbours are counted within 0.4 Å of the sum of their covalent radii but not across four-membered rings, and their means are over the atoms other than hydrogen. The mean bond length averages each kind of bond's median, and leaves out bonds to hydrogen. The formation energy is from the elements' crystals and molecules, whose runs had their own cutoff and k-meshes, with no correction. The electrons' responses are plain r²SCAN's. The spectrum is of independent electrons on a finer mesh, with the empty bands raised by HSE06's shift. The index is at 633 nm, from ε∞ in a finite field, with that spectrum's dispersion. A defect's absorption can pull a cell's index below √ε∞.", "check_against_measurements": {"summary": "Against measurements on deposited films, at their measured densities, this method's mean error, and its root-mean-square error in a change, were: Young's modulus 15% high and 31% (9 cases, and 4 with no value); index 31% high and 76% (10 cases, and 7 with no value); dielectric constant κ 4% low and 23% (13 cases, and 1 with no value). Over amorphous materials of all sorts, they were 1% high and 2% for 50 bond lengths, and 1% high and 13% for 53 coordination numbers. The index did no better than predicting no change. No formation energy or thermal conductivity was compared.", "properties": {"Young's modulus": {"bar": "missed, with an error in a change of 31%, against a bar of 22% and 143% for predicting no change", "least_change_taken_as_resolved": "37%"}, "dielectric constant κ": {"bar": "missed, with an error in a change of 23%, against a bar of 15% and 40% for predicting no change", "least_change_taken_as_resolved": "27%"}, "mean bond length": {"bar": "missed, with an error in a change of 2.7% among films, against a bar of 2% and 22% for predicting no change", "least_change_taken_as_resolved": "4%"}, "mean coordination number": {"bar": "missed, with an error in a change of 13% (15% among films), against a bar of 10% and 69% for predicting no change", "least_change_taken_as_resolved": "17%"}}, "failed": {"refractive index": "an error in a change of 76%, against a bar of 3.5% and 18% for predicting no change"}}, "atoms_in_the_cell": {"C": 91, "H": 32}, "density_g_per_cm3": 2.63, "youngs_modulus_gpa": 455.793, "mean_coordination": 3.582, "mean_bond_length_angstrom": 1.49, "formation_energy_ev_per_atom": 0.353, "pressure_gpa": 19.657, "bulk_modulus_gpa": 269.731, "shear_modulus_gpa": 187.051, "hse06_gap_between_levels_at_gamma_ev": 2.131, "failures": ["It gave no response to a field. The electrons didn't reach self-consistency."], "structure_from_the_learned_potential": {"cubic_cell_side_angstrom": 8.923, "positions_angstrom": {"C": [[2.659, 3.326, 2.809], [0.345, 0.582, 0.962], [2.86, 6.959, 2.324], [3.66, 5.346, 5.392], [0.779, 8.77, 4.758], [6.562, 6.61, 1.922], [2.676, 0.843, 2.614], [0.687, 7.529, 3.988], [0.018, 1.616, 0.109], [5.083, 0.095, 2.002], [2.016, 4.653, 0.891], [4.457, 6.858, 3.833], [5.676, 5.988, 0.841], [8.32, 3.631, 7.013], [7.882, 4.353, 5.825], [6.273, 0.794, 4.308], [1.678, 3.3, 0.245], [1.437, 2.317, 6.623], [8.019, 0.05, 7.544], [0.288, 8.16, 0.5], [8.555, 5.766, 5.602], [4.742, 1.335, 7.474], [7.889, 3.279, 4.635], [6.419, 8.291, 3.892], [6.705, 1.144, 5.677], [8.5, 5.555, 3.081], [1.192, 7.076, 0.747], [5.079, 1.064, 8.795], [4.866, 3.028, 5.563], [1.614, 6.321, 4.241], [6.371, 5.937, 4.627], [8.582, 4.065, 8.272], [8.363, 7.916, 8.381], [0.338, 4.271, 2.773], [7.047, 3.629, 1.857], [3.947, 0.158, 3.048], [8.758, 5.411, 8.685], [6.284, 8.074, 2.388], [6.794, 3.129, 3.481], [3.728, 7.681, 3.14], [6.967, 5.643, 3.191], [6.27, 4.387, 2.859], [0.924, 2.134, 3.829], [8.776, 2.23, 6.686], [0.158, 6.132, 4.294], [5.089, 7.378, 6.075], [2.762, 7.777, 5.703], [1.844, 4.525, 2.433], [0.295, 6.516, 6.664], [2.479, 7.458, 1.156], [7.155, 8.762, 6.395], [3.894, 8.236, 6.232], [3.976, 3.385, 2.729], [3.14, 3.789, 7.282], [3.462, 4.912, 0.523], [4.82, 5.444, 7.581], [8.525, 1.283, 7.767], [2.085, 3.089, 7.73], [5.882, 5.929, 8.36], [3.903, 5.522, 3.815], [8.057, 1.899, 5.377], [2.423, 1.19, 6.092], [0.032, 1.076, 4.363], [4.506, 5.369, 1.363], [2.467, 5.767, 3.126], [7.133, 5.67, 5.884], [2.082, 2.066, 3.17], [0.972, 5.727, 0.483], [3.811, 4.647, 8.147], [6.136, 1.699, 0.694], [1.844, 8.863, 5.552], [5.607, 2.107, 6.561], [1.668, 6.021, 6.787], [3.55, 0.596, 7.005], [3.572, 3.858, 5.859], [2.68, 0.155, 8.173], [8.537, 3.399, 1.761], [6.285, 1.761, 3.301], [4.596, 5.984, 6.344], [2.406, 6.341, 5.509], [4.707, 4.654, 2.716], [0.182, 3.089, 0.376], [3.389, 8.183, 0.206], [8.271, 6.542, 7.86], [5.863, 1.308, 2.06], [6.202, 7.744, 6.96], [6.889, 6.406, 7.316], [4.527, 0.056, 0.656], [0.352, 3.468, 4.043], [5.601, 7.22, 4.621], [6.222, 3.159, 0.707]], "H": [[7.082, 1.246, 0.418], [7.745, 8.245, 5.646], [7.141, 8.598, 1.956], [6.619, 3.596, 8.726], [5.811, 8.134, 7.89], [1.596, 4.959, 6.918], [7.456, 8.019, 4.093], [2.374, 1.051, 8.686], [5.622, 5.173, 4.669], [1.515, 3.027, 5.822], [1.788, 8.608, 7.784], [2.206, 2.567, 0.849], [1.929, 0.082, 2.736], [8.292, 0.796, 3.543], [2.765, 1.042, 1.548], [0.337, 7.535, 6.32], [0.66, 0.8, 1.951], [4.517, 2.477, 2.846], [2.232, 6.418, 7.618], [5.62, 3.698, 5.191], [7.507, 6.73, 1.413], [6.268, 2.716, 7.173], [2.833, 3.432, 5.204], [8.777, 6.217, 2.282], [2.917, 1.639, 5.235], [4.594, 2.408, 4.723], [0.966, 4.036, 4.738], [0.501, 7.726, 2.94], [3.765, 7.331, 8.53], [4.32, 0.531, 3.997], [5.21, 3.511, 0.787], [8.641, 2.408, 2.198]]}}, "structure_relaxed_by_dft": {"cubic_cell_side_angstrom": 8.923, "positions_angstrom": {"C": [[2.679, 3.276, 2.774], [0.323, 0.595, 0.956], [3.218, 6.619, 2.073], [3.624, 5.374, 5.407], [0.806, 8.775, 4.713], [6.557, 6.617, 1.93], [2.688, 0.774, 2.56], [0.702, 7.542, 3.931], [8.887, 1.624, 0.1], [5.131, 0.06, 2.004], [1.978, 4.62, 0.908], [4.429, 6.839, 3.875], [5.619, 6.085, 0.864], [8.334, 3.637, 7.006], [7.899, 4.359, 5.808], [6.3, 0.75, 4.333], [1.646, 3.275, 0.261], [1.409, 2.299, 6.617], [8.08, 0.028, 7.506], [0.312, 8.184, 0.501], [8.555, 5.769, 5.572], [4.642, 1.453, 7.532], [7.908, 3.264, 4.626], [6.396, 8.243, 3.904], [6.909, 0.969, 5.53], [8.502, 5.546, 3.076], [1.222, 7.106, 0.838], [5.058, 1.072, 8.843], [4.754, 3.091, 5.637], [1.646, 6.359, 4.156], [6.353, 5.925, 4.637], [8.59, 4.072, 8.26], [8.427, 7.921, 8.36], [0.346, 4.252, 2.779], [7.031, 3.616, 1.907], [3.961, 0.08, 2.987], [8.784, 5.427, 8.711], [6.298, 8.054, 2.402], [6.799, 3.126, 3.481], [3.772, 7.586, 3.045], [6.957, 5.648, 3.195], [6.248, 4.41, 2.858], [0.971, 2.124, 3.811], [8.764, 2.228, 6.677], [0.176, 6.154, 4.262], [5.097, 7.39, 6.1], [2.798, 7.811, 5.674], [1.849, 4.467, 2.439], [0.292, 6.519, 6.64], [2.54, 7.377, 1.062], [7.261, 8.677, 6.334], [3.917, 8.285, 6.234], [3.994, 3.37, 2.72], [3.032, 3.839, 7.272], [3.408, 4.896, 0.519], [4.788, 5.452, 7.607], [8.507, 1.287, 7.75], [2.041, 3.086, 7.73], [5.858, 5.942, 8.423], [3.915, 5.479, 3.859], [8.088, 1.887, 5.358], [2.409, 1.204, 6.089], [0.077, 1.084, 4.328], [4.314, 5.597, 1.455], [2.52, 5.698, 3.099], [7.136, 5.665, 5.884], [2.114, 2.014, 3.138], [0.946, 5.715, 0.565], [3.776, 4.635, 8.179], [6.115, 1.735, 0.714], [1.861, 8.872, 5.52], [5.283, 2.419, 6.846], [1.668, 6.052, 6.75], [3.509, 0.632, 7.012], [3.452, 3.927, 5.848], [2.658, 0.157, 8.17], [8.523, 3.389, 1.775], [6.295, 1.753, 3.305], [4.577, 5.989, 6.383], [2.413, 6.381, 5.471], [4.706, 4.645, 2.732], [0.15, 3.089, 0.379], [3.4, 8.186, 0.167], [8.299, 6.544, 7.857], [5.891, 1.299, 2.089], [6.246, 7.734, 6.962], [6.897, 6.396, 7.34], [4.562, 0.046, 0.641], [0.378, 3.456, 4.037], [5.576, 7.212, 4.652], [6.215, 3.187, 0.735]], "H": [[7.064, 1.277, 0.44], [7.835, 8.061, 5.639], [7.17, 8.577, 1.995], [6.676, 3.638, 8.79], [5.901, 8.2, 7.879], [1.594, 4.989, 6.872], [7.432, 7.973, 4.114], [2.319, 1.03, 8.707], [5.617, 5.154, 4.689], [1.476, 3.011, 5.822], [1.785, 8.587, 7.759], [2.186, 2.531, 0.846], [1.941, 0.003, 2.645], [8.322, 0.837, 3.502], [2.781, 1.003, 1.502], [0.327, 7.535, 6.286], [0.686, 0.854, 1.922], [4.543, 2.474, 2.875], [2.224, 6.453, 7.589], [5.542, 3.715, 5.251], [7.49, 6.697, 1.385], [6.144, 2.883, 7.303], [2.731, 3.501, 5.167], [8.762, 6.184, 2.257], [2.908, 1.673, 5.246], [4.554, 2.357, 4.862], [0.974, 4.042, 4.733], [0.473, 7.758, 2.896], [3.803, 7.366, 8.455], [4.274, 0.422, 3.973], [5.209, 3.574, 0.78], [8.606, 2.384, 2.183]]}}, "run_times": ["melt and quenches on learned NEPs in LAMMPS, and an anneal on PET-MAD-S 1.6, 6 runs (123 atoms): 8,880 to 9,351 s each on 4 vCPUs (AMD EPYC).", "r²SCAN+rVV10 relaxation in VASP, 6 runs (123 atoms): 275 to 713 s each on 16 vCPUs (AMD EPYC, Intel Xeon).", "r²SCAN response to a field in VASP, 2 runs (123 atoms): 958 to 2,808 s each on 16 vCPUs (AMD EPYC).", "a step, with no result: 4,890 s on 16 vCPUs (AMD EPYC).", "r²SCAN+rVV10 elastic constants in VASP, 6 runs (123 atoms): 477 to 935 s each on 16 vCPUs (AMD EPYC, Intel Xeon).", "HSE06 levels in VASP, 4 runs (123 atoms): 52 to 345 s each on 16 vCPUs (AMD EPYC, Intel Xeon).", "r²SCAN optical spectrum in VASP, 4 runs (123 atoms): 193 to 687 s each on 16 vCPUs (AMD EPYC, Intel Xeon).", "r²SCAN response to a field in VASP, with no result, 2 runs: 38 to 2,410 s each on 16 vCPUs (AMD EPYC).", "r²SCAN+rVV10 force constants in VASP (123 atoms): 808 s on 16 vCPUs (AMD EPYC)."]}